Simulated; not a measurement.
{"formula": "MgCd3O4", "space_group": "P-43m", "property": "phonon spectrum", "method": {"name": "harmonic phonons by finite displacements in r²SCAN", "program": "The DFT code for the forces and phonopy 4.13 for the interpolation, with our own scripts for the force constants and sums", "known_error": "In our tests of r²SCAN on insulators without moments, the highest optical frequency at Γ, without any longitudinal shift, was typically 1.3% from the measured one (91 crystals) and the entropy at 298 K 1.2% (62), with nine in ten within about 6 and 4%, but one soft polar mode was 30% too low."}, "notes": ["The force constants are from frozen waves at 5 distinct wavevectors, on a superlattice that is at least 13 Å across.", "The LO–TO splitting is from Born charges and ε∞ found by perturbation theory with r²SCAN.", "The optical frequencies at Γ are without the shift of the longitudinal modes.", "The sums over the modes are given whether or not the crystal survives to each temperature, and leave out anharmonicity and thermal expansion.", "An instability between the calculated wavevectors could be missed, as could a weak one to a uniform strain.", "The Debye temperature is that of a Debye spectrum with the same mean frequency, and can lie far from the usual one, which rests on the sound waves.", "The dispersion's lines are in the reciprocal axes of the conventional cell, and run from Γ up to the wave that doubles the primitive cell. A point with * is interpolated, which is least sure for the lowest branches, and can make a real mode imaginary. At ζ = 0 the longitudinal modes have their shift for that direction.", "The remaining notes are on the crystal's structure and ground state.", "The gap of an oxide of Zn, Cd, In or tetravalent Sn in r²SCAN is often half the real one."], "caution": "The crystal's structure or ground state is in some doubt; see the notes after the results.", "values": {"has_imaginary_modes": false, "highest_frequency_cm-1": 559, "optical_frequencies_at_gamma_cm-1": [80, 80, 80, 111, 111, 111, 271, 271, 271, 374, 374, 374, 408, 408, 408, 480, 480, 494, 494, 494, 504], "highest_longitudinal_frequency_at_gamma_cm-1": 554, "frequencies_at_zone_boundary_cm-1": {"R": [48, 48, 48, 56, 56, 79, 79, 79, 169, 285, 285, 285, 366, 366, 372, 372, 372, 466, 466, 466, 506, 506, 506, 506], "M": [54, 60, 69, 69, 95, 111, 111, 130, 155, 261, 267, 267, 351, 387, 404, 404, 417, 444, 463, 463, 501, 511, 511, 526], "X": [60, 60, 75, 75, 100, 108, 128, 128, 128, 252, 267, 267, 372, 372, 407, 407, 441, 453, 456, 472, 492, 492, 507, 559]}, "dispersion_cm-1": {"(ζ, 0, 0)": {"ζ = 0": [0, 0, 0, 80, 80, 80, 111, 111, 113, 271, 271, 282, 374, 374, 408, 408, 408, 438, 480, 480, 494, 494, 504, 554], "ζ = 1/8*": [14, 14, 39, 81, 81, 82, 113, 113, 115, 270, 270, 278, 374, 374, 407, 407, 411, 440, 478, 480, 493, 493, 504, 554], "ζ = 1/4*": [32, 32, 74, 82, 82, 90, 118, 118, 120, 268, 269, 269, 373, 373, 407, 407, 419, 444, 472, 480, 493, 493, 505, 556], "ζ = 3/8*": [50, 50, 80, 80, 97, 99, 125, 125, 125, 257, 268, 268, 373, 373, 407, 407, 431, 451, 462, 475, 493, 493, 506, 558], "ζ = 1/2": [60, 60, 75, 75, 100, 108, 128, 128, 128, 252, 267, 267, 372, 372, 407, 407, 441, 453, 456, 472, 492, 492, 507, 559]}, "(ζ, ζ, 0)": {"ζ = 0": [0, 0, 0, 80, 80, 80, 111, 111, 113, 271, 271, 282, 374, 374, 408, 408, 408, 438, 480, 480, 494, 494, 504, 554], "ζ = 1/8*": [13, 35, 56, 80, 82, 87, 109, 114, 122, 269, 270, 275, 372, 374, 407, 407, 413, 442, 476, 477, 493, 498, 504, 553], "ζ = 1/4*": [29, 64, 78, 83, 91, 102, 106, 119, 139, 262, 266, 268, 368, 378, 402, 405, 423, 451, 466, 469, 494, 505, 505, 548], "ζ = 3/8*": [46, 69, 75, 79, 91, 109, 112, 126, 150, 260, 266, 266, 358, 390, 392, 404, 426, 450, 461, 464, 498, 507, 509, 536], "ζ = 1/2": [54, 60, 69, 69, 95, 111, 111, 130, 155, 261, 267, 267, 351, 387, 404, 404, 417, 444, 463, 463, 501, 511, 511, 526]}, "(ζ, ζ, ζ)": {"ζ = 0": [0, 0, 0, 80, 80, 80, 111, 111, 113, 271, 271, 282, 374, 374, 408, 408, 408, 438, 480, 480, 494, 494, 504, 554], "ζ = 1/8*": [20, 20, 77, 77, 86, 86, 111, 111, 128, 269, 269, 271, 372, 372, 403, 413, 413, 444, 474, 474, 498, 498, 504, 552], "ζ = 1/4": [43, 43, 68, 85, 85, 107, 107, 116, 154, 258, 270, 270, 369, 369, 391, 414, 414, 455, 465, 465, 501, 501, 501, 543], "ζ = 3/8*": [53, 53, 55, 70, 70, 87, 87, 104, 163, 273, 279, 279, 366, 366, 378, 390, 390, 462, 464, 464, 500, 504, 504, 524], "ζ = 1/2": [48, 48, 48, 56, 56, 79, 79, 79, 169, 285, 285, 285, 366, 366, 372, 372, 372, 466, 466, 466, 506, 506, 506, 506]}}, "density_of_states": {"bin_width_cm-1": 40, "percent_of_modes": [1, 14, 16, 6, 0, 0, 12, 0, 1, 12, 8, 12, 13, 4]}, "mean_frequency_cm-1": 292, "mean_frequency_by_element_cm-1": {"Mg": 341, "Cd": 120, "O": 408}, "debye_temperature_of_the_mean_frequency_K": 560, "widest_gap_cm-1": 83, "branch_groups": [{"branches": 9, "range_cm-1": [0, 169], "kinetic_energy_percent": {"Cd": 88}}, {"branches": 3, "range_cm-1": [252, 285], "kinetic_energy_percent": {"Mg": 51, "O": 30, "Cd": 19}}, {"branches": 8, "range_cm-1": [351, 481], "kinetic_energy_percent": {"O": 91}}, {"branches": 4, "range_cm-1": [492, 559], "kinetic_energy_percent": {"O": 76, "Mg": 23}}], "zero_point_energy_meV_per_atom": 54.3, "vibrational_free_energy_meV_per_atom": {"50 K": 54, "100 K": 50, "200 K": 36, "298 K": 14, "600 K": -92, "1000 K": -290}, "vibrational_entropy_J_per_K_mol_atoms": {"50 K": 3.4, "100 K": 8.8, "200 K": 18.0, "298 K": 25.5, "600 K": 41.1, "1000 K": 53.4}, "isochoric_heat_capacity_J_per_K_mol_atoms": {"50 K": 5.6, "100 K": 10.0, "200 K": 16.9, "298 K": 20.5, "600 K": 23.6, "1000 K": 24.5}, "isochoric_specific_heat_at_298_K_J_per_g_K": 0.385, "mean_on_site_force_constant_N_per_m": {"Mg": 194, "Cd": 148, "O": 168}, "rms_displacement_along_one_axis_at_298_K_Å": {"Mg": 0.102, "Cd": 0.114, "O": 0.109}, "rms_displacement_along_one_axis_at_0_K_Å": {"Mg": 0.052, "Cd": 0.042, "O": 0.058}}, "structure": {"cell": {"a": 4.938}, "sites": [["Mg", "1a", 0, 0, 0], ["Cd", "3c", 0, 0.5, 0.5], ["O", "4e", 0.2315, 0.2315, 0.2315]], "relaxed_in": "r²SCAN", "starting_structure": "a calculated one from the Alexandria database"}, "ground_state": {"method": "r²SCAN", "program": "dft", "energy_above_hull_meV_per_atom": 110, "magnetic_order": "none"}, "notes_on_the_results": {"notes": ["The zone's boundary is listed only where a wave doubles the cell. The softest mode there has 89% of its kinetic energy on Cd and 11% on O. Cd moves furthest.", "The remaining notes are on the crystal's structure and ground state.", "Another structure of this formula, one built by analogy with a form of CaCd₃O₄, in space group Cmmm, lies 49 meV per atom below the crystal."]}, "run_times": {"this_property": ["r²SCAN single point (8 atoms, 432 k-points): 11 s on 4 vCPUs (AMD EPYC).", "r²SCAN single point, 20 runs: from 12 s (8 atoms, 432 k-points) to 62 s (32 atoms, 108 k-points) on 16 vCPUs (AMD EPYC), summing to 10 min.", "r²SCAN DFPT permittivity and Born charges with their ground state (8 atoms, 256 k-points, further k-points of its own for the field's response): 63 s on 4 vCPUs (AMD EPYC).", "phonopy, phonon spectrum and thermal properties from given force constants (8 atoms): 2 s on 4 vCPUs (AMD EPYC).", "phonopy, phonon density of states from given force constants (8 atoms): 2 s on 4 vCPUs (AMD EPYC).", "phonopy, phonon dispersion from given force constants (8 atoms): 1 s on 4 vCPUs (AMD EPYC).", "Together these used 2.9 vCPU-hours."]}}